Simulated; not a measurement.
{"material": "amorphous Si₅₇Ge₂₉Ca₁₄ oxide", "family": "silicate glasses and oxynitrides", "design": {"base": "Si", "second": "Ca", "second_percent": 14, "third": "Ge", "third_percent": 29, "fourth": null, "fourth_percent": 0, "nitrogen": 0}, "nominal_atomic_percent": {"Ca": 4.9, "Ge": 10.14, "O": 65.03, "Si": 19.93}, "method": "One cell of this glass, which learned potentials quenched from the melt and DFT then relaxed. One cell's values scatter about the glass's. Springs kept the hot anions from pairing. So fast a quench leaves more disorder than a real glass has, and the composition may really crystallise or unmix. VASP then calculated the cells in r²SCAN+rVV10 at one k-point, without spin. A cell counts as relaxed if no force is over 0.15 eV/Å. A learned potential proposes how the ions follow a strain or a field, and directions in which it slides are pinned. That can leave one cell's modulus a fifth too high. The moduli are Voigt's averages, an upper bound. Neighbours are counted within 1.32 times the cation's usual distance to its three nearest anions, and their means are over the cations. The mean bond length averages each kind of bond's median. The formation energy is from the elements' crystals and molecules, whose runs had their own cutoff and k-meshes, with no correction. The electrons' responses are plain r²SCAN's. The spectrum is of independent electrons on a finer mesh, with the empty bands raised by HSE06's shift. Tauc's line is fitted where α is 30,000 to 200,000 per cm, and no gap is given where it ends well below the cells' lowest transitions. The index is at 633 nm, from ε∞ in a finite field, with that spectrum's dispersion.", "check_against_measurements": {"summary": "Against measurements on dense films and bulk glasses of oxides and oxynitrides, this method's mean error, and its root-mean-square error in a change, were: density 1% low and 5% (45 cases); Young's modulus 18% low and 21% (29 cases); index 1% high and 3% (34 cases); dielectric constant κ 3% low and 37% (76 cases); Tauc gap 13% low and 23% (31 cases, and 1 with no value). Over amorphous materials of all sorts, they were 1% high and 2% for 50 bond lengths, and 1% high and 13% for 53 coordination numbers. No formation energy or thermal conductivity was compared.", "properties": {"density": {"bar": "met", "least_change_taken_as_resolved": "12%"}, "Young's modulus": {"bar": "missed, with an error in a change of 21% (23% among films), against a bar of 11% and 64% for predicting no change", "least_change_taken_as_resolved": "26%"}, "refractive index": {"bar": "missed, with an error in a change of 4.1% among films, against a bar of 3.5% and 19% for predicting no change", "least_change_taken_as_resolved": "7%"}, "dielectric constant κ": {"bar": "missed, with an error in a change of 37% (45% among films), against a bar of 15% and 90% for predicting no change", "least_change_taken_as_resolved": "57%"}, "Tauc gap": {"bar": "missed, with an error in a change of 23%, against a bar of 9% and 39% for predicting no change", "least_change_taken_as_resolved": "26%"}, "mean bond length": {"bar": "missed, with an error in a change of 2.7% among films, against a bar of 2% and 22% for predicting no change", "least_change_taken_as_resolved": "4%"}, "mean coordination number": {"bar": "missed, with an error in a change of 13% (15% among films), against a bar of 10% and 69% for predicting no change", "least_change_taken_as_resolved": "17%"}}}, "atoms_in_the_cell": {"Ca": 5, "Ge": 10, "O": 65, "Si": 20}, "density_g_per_cm3": 2.881, "youngs_modulus_gpa": 57.108, "mean_coordination": 4.286, "mean_bond_length_angstrom": 1.797, "formation_energy_ev_per_atom": -2.63, "static_dielectric_constant": 5.798, "refractive_index": 1.567, "tauc_gap_ev": 5.604, "bulk_modulus_gpa": 40.055, "shear_modulus_gpa": 22.619, "electronic_dielectric_constant": 2.418, "hse06_gap_between_levels_at_gamma_ev": 4.823, "failures": [], "structure_from_the_learned_potential": {"cubic_cell_side_angstrom": 11.369, "positions_angstrom": {"Ca": [[1.808, 8.14, 1.892], [7.6, 8.707, 10.858], [1.331, 2.559, 11.095], [1.636, 0.874, 2.873], [7.176, 10.34, 2.552]], "Ge": [[10.612, 8.026, 6.124], [0.342, 10.552, 0.114], [1.627, 4.607, 1.917], [9.249, 4.484, 11.169], [7.175, 3.936, 4.888], [9.138, 1.417, 0.105], [3.476, 5.432, 10.944], [0.882, 5.537, 6.429], [4.169, 2.867, 5.273], [7.657, 7.118, 5.685]], "O": [[2.9, 8.288, 9.031], [9.975, 11.341, 0.404], [4.37, 9.745, 10.556], [3.177, 2.937, 6.72], [8.096, 0.661, 7.422], [8.696, 10.145, 9.155], [4.006, 1.297, 4.476], [3.446, 3.366, 10.977], [5.735, 3.004, 9.848], [1.722, 2.926, 1.941], [0.742, 3.921, 7.097], [7.66, 4.469, 10.607], [4.568, 0.918, 10.959], [7.576, 7.11, 7.413], [1.536, 5.355, 4.844], [11.212, 6.903, 0.489], [9.832, 8.006, 9.912], [6.179, 7.853, 5.056], [5.575, 2.804, 1.134], [5.418, 10.305, 3.933], [10.577, 9.027, 7.552], [10.864, 0.918, 3.294], [10.221, 5.337, 10.003], [1.951, 10.627, 6.051], [8.141, 2.771, 5.772], [10.707, 6.303, 6.519], [7.094, 3.624, 3.162], [10.104, 2.938, 11.308], [8.513, 0.418, 4.737], [6.521, 10.542, 0.416], [0.039, 5.105, 2.446], [11.317, 10.221, 9.769], [1.28, 0.554, 0.55], [4.151, 6.257, 4.873], [2.079, 9.757, 3.496], [10.372, 7.467, 2.823], [2.078, 6.59, 7.118], [10.793, 11.208, 5.728], [8.319, 1.326, 9.932], [3.075, 5.584, 9.248], [8.551, 8.811, 1.503], [6.134, 5.257, 8.543], [9.137, 5.474, 1.256], [4.939, 7.219, 7.241], [7.862, 5.518, 4.994], [6.175, 0.913, 5.695], [1.825, 5.121, 0.246], [9.058, 8.107, 5.315], [9.667, 9.955, 3.541], [0.766, 6.914, 9.325], [2.688, 5.87, 2.661], [3.475, 3.858, 4.021], [6.279, 11.121, 9.253], [1.269, 1.775, 5.294], [6.24, 1.148, 3.067], [1.889, 9.346, 11.352], [3.377, 7.291, 0.085], [1.049, 1.306, 7.592], [0.731, 8.39, 5.276], [6.224, 7.678, 9.607], [5.231, 5.317, 11.088], [8.051, 1.835, 1.404], [5.62, 3.73, 5.674], [11.26, 9.438, 1.461], [3.485, 8.634, 5.497]], "Si": [[6.735, 2.394, 2.165], [10.031, 0.024, 4.257], [4.68, 7.569, 5.686], [3.166, 8.694, 10.587], [4.809, 2.507, 11.087], [2.262, 6.857, 8.689], [3.017, 5.39, 4.195], [5.441, 10.938, 10.676], [7.752, 1.195, 5.942], [10.876, 6.789, 10.269], [6.181, 4.556, 9.981], [0.852, 0.409, 6.19], [2.087, 9.343, 5.037], [5.406, 0.439, 4.319], [1.591, 2.604, 6.698], [6.183, 6.879, 8.266], [7.812, 0.161, 8.929], [9.924, 8.977, 2.277], [10.468, 6.223, 1.798], [10.147, 9.392, 9.05]]}}, "structure_relaxed_by_dft": {"cubic_cell_side_angstrom": 11.337, "positions_angstrom": {"Ca": [[1.858, 8.148, 1.906], [7.624, 8.686, 10.854], [1.31, 2.538, 11.047], [1.618, 0.889, 2.888], [7.153, 10.306, 2.578]], "Ge": [[10.579, 8.028, 6.072], [0.363, 10.509, 0.12], [1.613, 4.585, 1.902], [9.22, 4.457, 11.147], [7.152, 3.924, 4.868], [9.115, 1.394, 0.13], [3.452, 5.388, 10.878], [0.868, 5.532, 6.399], [4.153, 2.875, 5.271], [7.637, 7.109, 5.66]], "O": [[2.909, 8.273, 8.988], [9.947, 11.275, 0.414], [4.402, 9.674, 10.564], [3.155, 2.984, 6.714], [8.065, 0.656, 7.393], [8.681, 10.114, 9.124], [3.949, 1.294, 4.491], [3.416, 3.337, 10.901], [5.698, 2.962, 9.771], [1.754, 2.905, 1.926], [0.718, 3.939, 7.128], [7.628, 4.364, 10.596], [4.535, 0.887, 10.917], [7.585, 7.11, 7.39], [1.547, 5.265, 4.833], [11.188, 6.865, 0.501], [9.821, 7.993, 9.897], [6.164, 7.855, 5.027], [5.541, 2.781, 1.1], [5.337, 10.265, 3.897], [10.564, 9.005, 7.519], [10.801, 0.977, 3.302], [10.169, 5.323, 9.966], [1.926, 10.611, 6.076], [8.127, 2.741, 5.721], [10.656, 6.299, 6.454], [7.028, 3.627, 3.142], [10.094, 2.915, 11.299], [8.449, 0.369, 4.709], [6.545, 10.54, 0.423], [0.011, 5.038, 2.432], [11.308, 10.202, 9.731], [1.276, 0.555, 0.573], [4.131, 6.264, 4.859], [2.08, 9.801, 3.497], [10.355, 7.427, 2.845], [2.059, 6.613, 7.061], [10.736, 11.227, 5.748], [8.313, 1.322, 9.909], [3.071, 5.558, 9.173], [8.533, 8.789, 1.548], [6.164, 5.241, 8.506], [9.085, 5.477, 1.247], [4.948, 7.203, 7.224], [7.847, 5.507, 4.97], [6.128, 0.896, 5.673], [1.796, 5.081, 0.217], [9.017, 8.122, 5.276], [9.719, 9.926, 3.564], [0.775, 6.889, 9.294], [2.66, 5.869, 2.643], [3.531, 3.861, 3.973], [6.264, 11.089, 9.225], [1.251, 1.802, 5.309], [6.18, 1.149, 3.061], [1.903, 9.32, 11.314], [3.36, 7.239, 0.064], [1.046, 1.328, 7.613], [0.731, 8.387, 5.223], [6.242, 7.661, 9.596], [5.21, 5.267, 11.031], [8.022, 1.827, 1.42], [5.614, 3.715, 5.695], [11.251, 9.381, 1.459], [3.471, 8.634, 5.501]], "Si": [[6.688, 2.387, 2.152], [9.998, 0.046, 4.259], [4.67, 7.571, 5.674], [3.175, 8.653, 10.55], [4.778, 2.477, 11.022], [2.263, 6.846, 8.636], [3.022, 5.376, 4.167], [5.441, 10.895, 10.653], [7.707, 1.175, 5.912], [10.857, 6.76, 10.245], [6.17, 4.51, 9.93], [0.838, 0.436, 6.211], [2.085, 9.354, 5.032], [5.34, 0.43, 4.303], [1.573, 2.631, 6.715], [6.196, 6.865, 8.249], [7.799, 0.16, 8.904], [9.923, 8.941, 2.301], [10.432, 6.192, 1.808], [10.136, 9.368, 9.019]]}}, "run_times": ["melt and quench on the learned potential PET-MAD-S 1.6 (with VASP's single points, to correct its pressure), 6 runs (100 to 103 atoms): 6,732 to 13,722 s each on 4 vCPUs (AMD EPYC).", "r²SCAN+rVV10 relaxation in VASP, 6 runs (100 to 103 atoms): 502 to 1,943 s each on 16 vCPUs (AMD EPYC, Intel Xeon).", "r²SCAN response to a field in VASP, 4 runs (100 atoms): 1,491 to 2,813 s each on 16 vCPUs (AMD EPYC).", "r²SCAN+rVV10 force constants in VASP, 4 runs (100 atoms): 983 to 1,769 s each on 16 vCPUs (AMD EPYC, Intel Xeon).", "r²SCAN+rVV10 elastic constants in VASP, 5 runs (100 to 103 atoms): 1,544 to 2,360 s each on 16 vCPUs (AMD EPYC, Intel Xeon).", "HSE06 levels in VASP, 4 runs (100 atoms): 204 to 338 s each on 16 vCPUs (AMD EPYC, Intel Xeon).", "r²SCAN optical spectrum in VASP, 4 runs (100 atoms): 543 to 1,204 s each on 16 vCPUs (AMD EPYC).", "r²SCAN response to a field in VASP (again, by damped steps, as the Born charges had missed their sum rule), 2 runs (100 atoms): 2,134 to 3,819 s each on 16 vCPUs (AMD EPYC).", "r²SCAN+rVV10 elastic constants in VASP, with no result: 1,800 s on 16 vCPUs (Intel Xeon)."]}